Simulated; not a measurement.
{"formula": "GdCoC", "space_group": "P4_2/mmc", "property": "magnetic moments under pressure", "method": {"name": "r²SCAN, from cells of slightly less and more volume with the shape and atoms relaxed, at 0 K", "program": "dft", "known_error": "In our tests of r²SCAN on three strongly magnetic metals, the net moment's fall with pressure was within 12% of the measured one in two of them, but three times too small in YFe₂, and in 29 crystals whose d ln m/d ln V was 1 or more, another meta-GGA found no magnetic order in half, and typically differed by a factor of two in the rest."}, "notes": ["The remaining notes are on the crystal's structure and ground state.", "r²SCAN can give a metal moments that are too large, or that the real one lacks, and can choose the wrong order."], "values": {"log_moment_slope_with_log_volume": 0.3, "hydrostatic_bulk_modulus_GPa": 128}, "structure": {"cell": {"a": 3.643, "c": 7.082}, "sites": [["Gd", "2e", 0, 0, 0.25], ["Co", "2b", 0.5, 0.5, 0], ["C", "2c", 0, 0.5, 0]], "relaxed_in": "r²SCAN", "starting_structure": "a calculated one from the Materials Project"}, "ground_state": {"method": "r²SCAN", "program": "dft", "energy_above_hull_meV_per_atom": 0, "magnetic_order": "antiferromagnetic"}, "notes_on_the_results": {"notes": ["With 2% less and more volume (steps of 0.02 in ln V), and the shape and atoms relaxed, in the same magnetic order, the pressure changes by +2.65 and −2.45 GPa, which is a bulk modulus of 128 GPa. Each 1% of volume changes a by 0.28% and c by 0.43%.", "The integral of the spin density's size, which is 2.91 μB per atom, changes by −0.61% when squeezed and by +0.59% when stretched, so d ln m/d ln V is 0.30."]}, "run_times": {"this_property": ["r²SCAN relaxation in a fixed cell, 5 runs (12 atoms, 490 k-points, spin-polarised, 1 step): 15 to 22 s each on 16 vCPUs (AMD EPYC), summing to 93 s."]}}